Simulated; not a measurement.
{"formula": "Sr2Au4Ga3Sb", "space_group": "P-4m2", "property": "optical response and colour of a metal", "method": {"name": "r²SCAN", "program": "dft", "known_error": "In our tests on 21 metals, its reflectance near 633 nm missed the measured one by 4 percentage points in the median, but by 19 to 28 in copper, TiN and AuAl₂, and in an earlier test by 38 in VN."}, "notes": ["The spectrum is that of independent particles, without local fields or spin–orbit coupling. The free electrons' damping isn't calculated, but taken as 0.1 eV. The transitions between bands are smeared by 0.1 eV, and their lifetimes, which would smooth peaks and dips, are left out.", "A reflectance is a flat surface's at normal incidence, and the colour is that of its mirror reflection in daylight. They and ε are means over polarisations. The film is free-standing and has that mean ε, and the sunlight is AM1.5G. The sphere is far smaller than the wavelength, and a value for a range is a mean over photon energy. The dip is the lowest clear local minimum from 390 to 750 nm, and its place is only rough.", "r²SCAN puts the filled d bands of Au too high, so any transitions from them begin too low, in a true metal by some tenths of an eV.", "The lowest plasmon is taken as the first energy at which ε₁ rises through zero with an ε₂ under 2, or under 5 if that zero is sharp. The strongest peak of energy loss can lie far higher. Over 8 eV ε₁ often grazes zero, so the plasmon can be many eV wide, and another zero could have counted. Its energy hasn't been tested against measurement."], "structure": {"cell": {"a": 4.578, "c": 10.741}, "sites": [["Sr", "2g", 0, 0.5, 0.2418], ["Au", "1a", 0, 0, 0], ["Au", "1b", 0.5, 0.5, 0], ["Au", "2g", 0, 0.5, 0.6478], ["Ga", "1c", 0.5, 0.5, 0.5], ["Ga", "2g", 0, 0.5, 0.8833], ["Sb", "1d", 0, 0, 0.5]], "relaxed_in": "r²SCAN", "starting_structure": "a calculated one from the Alexandria database"}, "values": {"unscreened_plasma_energy_of_free_electrons_eV": 4.66, "least_unscreened_plasma_energy_over_polarisations_eV": 2.93, "polarisation_of_plasmon_and_onset": "across c", "lowest_plasmon_eV": 12.28, "interband_onset_eV": null, "reflectance_percent": {"450 nm": 54, "550 nm": 62, "633 nm": 63, "650 nm": 63}, "permittivity_at_633_nm": {"ε1": -8.7, "ε2": 18}, "dip_in_reflectance": {"wavelength_nm": 410, "reflectance_percent": 45}, "interband_ε2": {"0.5 eV": 67, "0.75 eV": 38, "1 eV": 34, "1.25 eV": 30, "1.5 eV": 21, "2 eV": 17, "3 eV": 8.3, "5 eV": 6.1}, "plasmonic_quality_−ε1/ε2_at_633_nm": 0.49, "colour_CIELAB": {"L*": 83, "a*": -2, "b*": 7, "C*": 8}, "sunlight_absorbed_by_an_opaque_piece_percent": 35, "daylight_through_a_10_nm_film_percent": 30, "width_of_hyperbolic_range_eV": 0.0, "absorption_of_a_small_sphere_in_water_um2_per_um3": {"400 to 700 nm": 23, "700 to 1350 nm": 4.9}, "mean_interband_ε2_from_800_to_2500_nm": 35}, "ground_state": {"method": "r²SCAN", "program": "dft", "energy_above_hull_meV_per_atom": 63, "magnetic_order": "none"}, "notes_on_the_results": {"notes": ["The free electrons' plasma energy is 4.66 eV (5.3 across c and 2.9 along c). The plasmon is given for light polarised across c, where the crystal conducts best. With the transitions between bands, the lowest plasmon lies at 12.28 eV, where that polarisation's ε₁ rises through zero and ε₂, with the free electrons' part, is 0.95.", "Up to 8 eV, the mean ε₂ of the transitions between bands has a local peak of 9.6 at 3.2 eV. For light polarised across c, the ε₂ of the transitions between bands is already over 1 at 0.3 eV, the lowest energy that is looked at, so no onset is given. A clear window, in which it stays under 1 just above the plasmon, is looked for only where the plasmon lies under 5 eV.", "The absorption of a small sphere of it in water has no strong, clear peak between 0.5 and 5 eV, but rises to 70 μm² per μm³ by 5 eV. The sphere's plasmon needs ε₁ near −3.5 and a small ε₂.", "From 3.84 eV to 4.50 eV, ε₁ is negative for one polarisation and positive for another, and that is the widest of several such stretches. But to count as hyperbolic it has to be larger in size than ε₂ in both, and no such range is 0.05 eV wide. Within that stretch it comes nearest at 4.08 eV, where ε is −2.0 + 5.2i across c and 1.2 + 6.9i along c."]}, "run_times": {"this_property": ["r²SCAN single point with independent-particle optics (10 atoms, 256 k-points, 128-point k-mesh for the optics, 152 bands, k·p interpolation between the k-points): 3.2 min on 4 vCPUs (Intel Xeon)."]}}